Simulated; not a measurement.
{"title": "Electromigration: the electrons' wind on Ni as it jumps into a vacancy of Ni5Al3", "method": "Plane-wave PAW DFT, at 570 eV with a Fermi–Dirac smearing of 0.1 eV and no spin–orbit coupling, in a cell of 128 sites at the cold lattice. r²SCAN relaxed this named jump's ends, from shaken starts, and its path, by a nudged elastic band of five images that also tried three routes to the side, and searched its start and top for lower electronic states. Other routes through the crystal weren't searched here. On a spline through that band, and with no further relaxation, 11 images gave self-consistent Hamiltonians on 4×4×4 k-points, which the program projected on s, p and d orbitals on 2×2×2. The highest energy is that of a parabola through the top three. The wind is from our own script, and not from that program. It sets each Hamiltonian into the infinite crystal, solves for the scattered waves at the Fermi level (broadened by 0.06 eV) to all orders, fills them as a current would with one relaxation time for all, and sums their work on the atom and its yielding neighbours. Between images it interpolates the Hamiltonians by a cubic, and takes more points of that wherever the force peaks. PBEsol, RPBE and LAK take the same path, scaled to each one's own volume of the crystal, and start from the same spin state. This is a jump in the bulk, whereas atoms in a thin line mostly move along its boundaries and faces. LAK's energies aren't given.", "our tests": "From cells of 64 sites to ones of 108 or 125, r²SCAN's K changed by 1 to 11% for the own atoms of Al, Cu and Mo, by 9 µΩ·cm (over half of a value near zero) for Rh's, and by 40% for Ni in NiAl. From about 100 sites to twice as many, it changed by 7% for that jump and by 4% for one of Al in CuAl2. Twice as many images changed it by 2% or less for Mn in Cu and Nb in Al3Nb, by 3 and 12 µΩ·cm (17% and nearly all, of values near zero) for Ir in IrAl and Rh in RhSi, and by 6 to 48% for Co in Cu, Rh, Ir, W and Co2Si, whose electronic state seems to switch on the way. A band of 11 images changed it by at most 5% in five crooked jumps, and twice the broadening raised Mo's by 11%. On unrelaxed jumps in PBEsol, a rough second route through the program's own linear response gave the force at the top within about 15% in Cu and Al and 35% in Mo. The single relaxation time is untested, and matters most where electrons and holes nearly cancel.", "lab check": "This method missed its lab check. Against 14 firmly measured effective charges times resistivities, nearly all in noble or simple metals, the main method had the wrong sign in 1 (sodium, whose cold cell distorted), and erred by a factor of 1.7 on average, with a wrong sign counted as tenfold. Against 14 less certain ones it had the wrong sign in 4, and the factor was 3.3. In transition metals its sign was wrong in 3 of 4. Most measurements include the direct force, and laboratories differ severalfold. We found none for Ru, Mo, Rh, Ir, W or a compound.", "host": {"formula": "Ni5Al3", "structure": "space group Cmmm", "space group": "Cmmm (65)", "a, b and c in r²SCAN, Å": [6.561, 7.413, 3.732]}, "jump": {"sites": "from the Ni site 2a to the Ni site 4h", "length, Å": 2.6, "in units of a, b and c": [0.28, 0.0, 0.5], "its path, in r²SCAN": "With its copies this jump leads only along chains. By itself it then carries matter only that way, so K along the jump needn't be that of the drift."}, "result": {"about": "K is the current's work over the whole jump, divided by the jump's length, the charge e and the current density. It's negative where the atom is pushed along the electrons' flow, towards the anode, and K over the metal's resistivity is the wind's part of this jump's effective charge Z*. The field's direct force isn't in it. An element's measured Z* combines all the jumps that carry it through the crystal, and a solute's also has the flow of vacancies around it.", "the wind's coefficient K, in µΩ·cm, for a current along the jump": {"r²SCAN": -58, "PBEsol": -64, "RPBE": -70, "LAK": -50}, "K with the Fermi level 0.05 eV lower and higher, in r²SCAN": [-45, -74], "direction": "As calculated, with the current along the jump, the wind pushes it along the electrons' flow in each method, and their range is 33% of their mean. K's real sign may be the opposite, since this method often had the wrong sign against the few, uncertain measurements in transition metals. This record's doubts may reach the sign too.", "K for other currents, over the jump's length in their direction, in r²SCAN": {"along a": -21, "along c": -93}, "the size of its mean force at 10 MA/cm², in r²SCAN, eV/µm": 0.058, "the highest energy over the start, with no current, eV": {"r²SCAN": 1.93, "PBEsol": 1.92, "RPBE": 1.66}, "rates": {"about": "The common logarithm of (kT/h) exp(−E/kT), per second, for this jump once the vacancy is there, with the highest energy as E. The prefactor is assumed, so it may be a power of ten or two off. In our tests, larger cells changed such barriers by up to 7%, or by up to about 2.5 powers of ten at 105 °C.", "105 °C": {"r²SCAN": -12.8, "PBEsol": -12.7, "RPBE": -9.2}, "400 °C": {"r²SCAN": -1.3, "PBEsol": -1.2, "RPBE": 0.7}}, "the highest energy over the end, for the jump back, eV": {"r²SCAN": 1.56, "PBEsol": 1.47, "RPBE": 1.32}}, "along the path, in r²SCAN": {"the atom's progress along the jump at each image, Å": [0.05, 0.28, 0.55, 0.85, 1.17, 1.48, 1.79, 2.11, 2.39, 2.56, 2.65], "energy at each image, eV": [0.0, 0.16, 0.59, 1.24, 1.79, 1.92, 1.6, 1.06, 0.63, 0.43, 0.37], "K in each stretch between images, µΩ·cm": [114, 38, -102, -212, -231, -169, -24, 89, 88, 35], "its nearest atoms in r²SCAN, Å": {"at the start": ["2 Al at 2.46", "2 Ni at 2.48", "2 Ni at 2.49", "2 Al at 2.50", "1 Ni at 2.54", "1 Ni at 2.60", "1 Ni at 2.63"], "at the top": ["2 Al at 2.28", "2 Ni at 2.35", "1 Al at 2.39"]}, "the whole defect's resistivity, µΩ·cm per at.%": {"by our script, with Ziman's formula, along the jump": {"at the start": 17.2, "at the middle image": 31.0}, "at the start, as a mean over directions": {"by that formula": 22.5, "by the program's own solver, in r²SCAN": 20.0}}}, "series": ["The electrons' wind on the host atoms in conductors for wiring"], "structures, in r²SCAN": {"crystal": {"primitive vectors, Å": [[0.0, 0.0, 3.7325], [3.2806, -3.7065, 0.0], [3.2806, 3.7065, 0.0]], "atoms, Å": ["Al 3.2806 0 0", "Al 3.2806 -2.067 1.8662", "Al 3.2806 2.067 1.8662", "Ni 0 0 0", "Ni 1.6403 1.8533 0", "Ni 1.6403 -1.8533 0", "Ni 1.8121 0 1.8662", "Ni 4.749 0 1.8662"], "supercell, in primitive vectors": [[2, 0, 2], [-2, 2, 0], [-2, 0, 2]]}, "the jump's two sites, Å": [[0.0, 0.0, 0.0], [1.8121, 0.0, 1.8662]], "the atom and its nearest at the start, from its first site": ["Ni 0.086 0 -0.019", "Al 0.167 -1.579 1.866", "Al 0.167 1.58 1.866", "Ni -1.575 -1.838 0.017", "Ni -1.575 1.838 0.017", "Ni 1.645 1.939 -0.06", "Ni 1.644 -1.939 -0.06", "Al 0.017 1.659 -1.886", "Al 0.017 -1.659 -1.886", "Ni 1.817 0 -1.882", "Ni -1.701 0 1.866", "Ni -1.786 0 -1.873", "Al 3.08 0 0.113", "Al -3.235 0 0.016", "Ni 0.019 0 -3.739", "Al 0.003 -3.731 -0.013", "Al 0.003 3.731 -0.013", "Ni 0.086 0 3.751"], "the atom and its nearest at the top, from its first site": ["Ni 1.02 0 0.977", "Al 0.003 -1.807 1.925", "Al 0.003 1.807 1.925", "Ni 1.61 2.016 -0.068", "Ni 1.609 -2.017 -0.068", "Al 3.234 0 0.067", "Ni 0.114 0 3.65", "Ni -1.671 0 1.876", "Ni 1.803 0 -1.81", "Al 3.208 -2.085 1.833", "Al 3.209 2.085 1.833", "Ni -1.548 -1.826 0.011", "Ni -1.548 1.826 0.011", "Al 3.078 -0.001 3.59", "Al 0.007 1.632 -1.85", "Al 0.007 -1.632 -1.85", "Ni 1.645 1.944 3.756", "Ni 1.644 -1.944 3.757", "Ni 4.758 0 1.881", "Ni 1.466 -3.784 1.861", "Ni 1.466 3.784 1.861"]}, "run_times": ["r²SCAN relaxation of the perfect crystal (8 atoms): 43 s on 8 vCPUs (Intel Xeon).", "r²SCAN relaxations and nudged elastic band in the DFT code (127 atoms): 5,495 s on 16 vCPUs (Intel Xeon).", "r²SCAN single points along a jump, with their models in local orbitals, in the DFT code (127 atoms): 3,216 s on 32 vCPUs (AMD EPYC).", "PBEsol stresses of the perfect crystal, for its volume, in the DFT code (8 atoms): 118 s on 8 vCPUs (Intel Xeon).", "PBEsol single points along a jump, with their models in local orbitals, in the DFT code (127 atoms): 2,878 s on 32 vCPUs (AMD EPYC).", "RPBE stresses of the perfect crystal, for its volume, in the DFT code (8 atoms): 117 s on 8 vCPUs (Intel Xeon).", "RPBE single points along a jump, with their models in local orbitals, in the DFT code (127 atoms): 4,695 s on 32 vCPUs (AMD EPYC 9755).", "LAK stresses of the perfect crystal, for its volume, in the DFT code (8 atoms): 35 s on 8 vCPUs (AMD EPYC).", "LAK single points along a jump, with their models in local orbitals, in the DFT code (127 atoms): 5,225 s on 32 vCPUs (Intel Xeon).", "r²SCAN residual resistivity in the DFT code (127 atoms): 373 s on 16 vCPUs (Intel Xeon)."]}